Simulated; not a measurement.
{"formula": "La2Ni2Si", "space_group": "Immm", "property": "optical response and colour of a metal", "method": {"name": "r²SCAN", "program": "dft", "known_error": "In our tests on 21 metals, its reflectance near 633 nm missed the measured one by 4 percentage points in the median, but by 19 to 28 in copper, TiN and AuAl₂, and in an earlier test by 38 in VN."}, "notes": ["The spectrum is that of independent particles, without local fields or spin–orbit coupling. The free electrons' damping isn't calculated, but taken as 0.1 eV. The transitions between bands are smeared by 0.1 eV, and their lifetimes, which would smooth peaks and dips, are left out.", "A reflectance is a flat surface's at normal incidence, and the colour is that of its mirror reflection in daylight. They and ε are means over polarisations. The film is free-standing and has that mean ε, and the sunlight is AM1.5G. The sphere is far smaller than the wavelength, and a value for a range is a mean over photon energy.", "r²SCAN misplaces the f levels of La, so the transitions from or to them are unreliable.", "The lowest plasmon is taken as the first energy at which ε₁ rises through zero with an ε₂ under 2, or under 5 if that zero is sharp. The strongest peak of energy loss can lie far higher. Over 8 eV ε₁ often grazes zero, so the plasmon can be many eV wide, and another zero could have counted. Its energy hasn't been tested against measurement."], "structure": {"cell": {"a": 4.122, "b": 5.342, "c": 9.081}, "sites": [["La", "4i", 0, 0, 0.312], ["Ni", "4g", 0, 0.2378, 0], ["Si", "2b", 0, 0.5, 0.5]], "relaxed_in": "r²SCAN", "starting_structure": "a calculated one from the Alexandria database"}, "values": {"unscreened_plasma_energy_of_free_electrons_eV": 2.97, "least_unscreened_plasma_energy_over_polarisations_eV": 2.42, "polarisation_of_plasmon_and_onset": "along a", "lowest_plasmon_eV": 12.95, "interband_onset_eV": null, "reflectance_percent": {"450 nm": 53, "550 nm": 54, "633 nm": 56, "650 nm": 57}, "permittivity_at_633_nm": {"ε1": -1.2, "ε2": 22}, "interband_ε2": {"0.5 eV": 58, "0.75 eV": 38, "1 eV": 32, "1.25 eV": 30, "1.5 eV": 31, "2 eV": 21, "3 eV": 14, "5 eV": 7.4}, "plasmonic_quality_−ε1/ε2_at_633_nm": 0.06, "colour_CIELAB": {"L*": 79, "a*": 1, "b*": 1, "C*": 2}, "sunlight_absorbed_by_an_opaque_piece_percent": 42, "daylight_through_a_10_nm_film_percent": 23, "width_of_hyperbolic_range_eV": 0.0, "absorption_of_a_small_sphere_in_water_um2_per_um3": {"400 to 700 nm": 15, "700 to 1350 nm": 4.3}, "mean_interband_ε2_from_800_to_2500_nm": 35}, "ground_state": {"method": "r²SCAN", "program": "dft", "energy_above_hull_meV_per_atom": 48, "magnetic_order": "none"}, "notes_on_the_results": {"notes": ["The free electrons' plasma energy is 2.97 eV (3.7 along a, 2.7 along b and 2.4 along c). The plasmon is given for light polarised along a, where the crystal conducts best. That polarisation's ε₁ first rises through zero at 2.27 eV, but with an ε₂ of 16 that is too damped to count as a plasmon. The lowest zero that is sharp, or has little loss, is the plasmon at 12.95 eV.", "For light polarised along a, the ε₂ of the transitions between bands is already over 1 at 0.3 eV, the lowest energy that is looked at, so no onset is given. A clear window, in which it stays under 1 just above the plasmon, is looked for only where the plasmon lies under 5 eV.", "At 633 nm, by axis, ε is −3.1 + 19i along a, −4.2 + 23i along b and 3.6 + 23i along c. Depending on the polarisation, it reflects 56% along a, 60% along b and 54% along c, a contrast of 6 points.", "The absorption of a small sphere of it in water has no strong, clear peak between 0.5 and 5 eV, but rises to 75 μm² per μm³ by 5 eV. The sphere's plasmon needs ε₁ near −3.5 and a small ε₂.", "From 0.35 eV to 2.71 eV, ε₁ is negative for one polarisation and positive for another, and that is the widest of several such stretches. But to count as hyperbolic it has to be larger in size than ε₂ in both, and no such range is 0.05 eV wide. Within that stretch it comes nearest at 0.84 eV, where ε is −19 + 40i along a, 11 + 41i along b and 13 + 27i along c."]}, "run_times": {"this_property": ["r²SCAN single point with independent-particle optics (5 atoms, 648 k-points, 64 empty bands, k·p interpolation between the k-points): 17 min on 4 vCPUs (AMD EPYC)."]}}